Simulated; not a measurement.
{"formula": "Sb2S3", "space_group": "R-3m", "property": "Seebeck coefficient against doping and temperature", "of": {"carriers": "holes"}, "method": {"name": "Boltzmann equation at a constant relaxation time, on r²SCAN's bands with spin–orbit coupling and without rVV10", "program": "The DFT code and BoltzTraP2 26.3.1", "known_error": "In our tests on 18 doped crystals with gaps under 1 eV in r²SCAN, it missed 76 measured coefficients by 24 μV/K in the median, and nine in ten by under 100. Our checks add no k-points between the lines that a note describes, so a value can occasionally be off by several times what they show, above all where many bands cross near an edge, as in a supercell."}, "notes": ["The undoped values hang on the gap, and the coefficient above all on the assumption that electrons and holes have the same relaxation time. At 300 K they hold only for a perfect crystal, since a real one's defects can outnumber so few carriers.", "Each mass is that of one parabolic band with as many holes and the same conductivity or Seebeck coefficient. Those are of the holes alone, and count the undoped crystal's own among them.", "The values without an axis are for grains of all orientations side by side.", "While one sign of carrier conducts, the coefficient depends on how the relaxation time changes with energy, and not on its length. The second set of values has scattering in proportion to the density of states, which in doped crystals missed measurements by more, nearly always falling short, and sometimes had the wrong sign.", "Doping only moves the Fermi level in the static crystal's bands, which is crude at 10²¹ per cm³. Phonon drag and polarons are left out, and whether the crystal can be so doped or so heated isn't calculated.", "The remaining notes are on the crystal's structure and ground state.", "Without spin–orbit coupling, a narrow gap in r²SCAN+rVV10 of a compound of Sb, Te, Hg or Tl can be too wide as well as too narrow."], "caution": "Some of these results are doubtful; see the notes after them.", "values": {"net_doping_per_cm3": [1e+18, 1e+19, 1e+20, 1e+21], "seebeck_coefficient_microvolt_per_K": {"300 K": [518, 331, 183, 70], "600 K": [425, 469, 284, 125], "900 K": [10, 324, 340, 164]}, "seebeck_coefficient_with_scattering_by_density_of_states_microvolt_per_K": {"300 K": [390, 200, 72, 29], "600 K": [-115, 316, 163, 55], "900 K": [-273, -149, 207, 85]}, "seebeck_coefficient_by_axis_microvolt_per_K": {"a": {"300 K": [524, 336, 184, 72], "600 K": [352, 471, 287, 128], "900 K": [-72, 265, 342, 167]}, "c": {"300 K": [507, 321, 180, 66], "600 K": [621, 465, 278, 119], "900 K": [486, 497, 335, 156]}}, "conductivity_over_relaxation_time_1e18_per_ohm_m_s": {"300 K": [0.05, 0.51, 5.3, 49], "600 K": [0.069, 0.5, 4.9, 45], "900 K": [0.51, 0.64, 4.4, 39]}, "conductivity_over_relaxation_time_by_axis_1e18_per_ohm_m_s": {"a": {"300 K": [0.049, 0.5, 5.3, 50], "600 K": [0.075, 0.51, 5.0, 46], "900 K": [0.66, 0.71, 4.5, 41]}, "c": {"300 K": [0.052, 0.52, 5.2, 46], "600 K": [0.056, 0.48, 4.7, 41], "900 K": [0.22, 0.49, 4.1, 36]}}, "undoped_seebeck_coefficient_microvolt_per_K": {"300 K": -298, "600 K": -89, "900 K": -36}, "undoped_seebeck_coefficient_with_scattering_by_density_of_states_microvolt_per_K": {"300 K": -679, "600 K": -386, "900 K": -276}, "undoped_seebeck_coefficient_by_axis_microvolt_per_K": {"a": {"300 K": -451, "600 K": -188, "900 K": -112}, "c": {"300 K": 569, "600 K": 528, "900 K": 473}}, "undoped_conductivity_over_relaxation_time_1e18_per_ohm_m_s": {"300 K": 0.00015, "600 K": 0.055, "900 K": 0.53}, "undoped_conductivity_over_relaxation_time_by_axis_1e18_per_ohm_m_s": {"a": {"300 K": 0.0002, "600 K": 0.071, "900 K": 0.69}, "c": {"300 K": 6.9e-05, "600 K": 0.023, "900 K": 0.21}}, "undoped_carriers_of_each_sign_per_cm3": {"300 K": 970000000000000.0, "600 K": 3.9e+17, "900 K": 4.3e+18}, "fermi_level_below_the_valence_band_top_eV": {"300 K": [-0.07, -0.01, 0.07, 0.22], "600 K": [-0.22, -0.11, 0.02, 0.2], "900 K": [-0.3, -0.23, -0.06, 0.16]}, "conductivity_mass_in_electron_masses": {"300 K": [0.56, 0.56, 0.54, 0.58], "600 K": [0.57, 0.57, 0.57, 0.63], "900 K": [0.64, 0.64, 0.65, 0.72]}, "seebeck_mass_in_electron_masses": {"300 K": [1.2, 1.3, 1.8, 2.4], "600 K": [2.0, 2.0, 2.1, 2.4], "900 K": [2.2, 2.2, 2.2, 2.3]}, "highest_power_factor_over_relaxation_time_1e10_W_per_m_K2_s": {"300 K": 25, "600 K": 70, "900 K": 100}, "doping_at_that_power_factor_per_cm3": {"300 K": 6e+20, "600 K": 9e+20, "900 K": 1e+21}, "seebeck_coefficient_at_that_power_factor_microvolt_per_K": {"300 K": 89, "600 K": 134, "900 K": 164}, "with_a_coefficient_of_at_least_100_microvolt_per_K": {"highest_power_factor_over_relaxation_time_1e10_W_per_m_K2_s": {"300 K": 24}, "doping_at_that_power_factor_per_cm3": {"300 K": 5e+20}, "seebeck_coefficient_at_that_power_factor_microvolt_per_K": {"300 K": 101}}, "gap_of_these_bands_eV": 0.47}, "structure": {"cell": {"a": 3.891, "c": 27.869}, "sites": [["Sb", "6c", 0, 0, 0.3983], ["S", "3a", 0, 0, 0], ["S", "6c", 0, 0, 0.2172]], "relaxed_in": "r²SCAN+rVV10", "starting_structure": "a calculated one from the Alexandria database"}, "ground_state": {"method": "r²SCAN+rVV10", "program": "dft", "energy_above_hull_meV_per_atom": 76, "magnetic_order": "none"}, "notes_on_the_results": {"notes": ["The undoped crystal's own electrons and holes change the coefficient by 10 μV/K or more up to 10¹⁸ per cm³ at 600 K and up to 10¹⁹ at 900 K, and the second set's often at heavier doping and lower temperature too. Those values hang on the gap, and on giving electrons and holes the same relaxation time. r²SCAN usually makes a gap too narrow. HSE06 gives these bands a gap of 0.70 eV.", "The bands have a gap of 0.47 eV, against a gap of 0.57 eV without spin–orbit coupling.", "Within 0.3 eV of their top, the valence bands have maxima at Γ (one valley) and at a point near k = (0.28, 0, 0.92) (6 valleys, 0.07 eV lower). Here k is in the reciprocal axes of the conventional cell. Valleys with a barrier of under 15 meV between them count as one. Where two bands cross, the interpolation can make the crossing look like a valley.", "The sums count the calculated bands' states within 1.2 eV of the band edges, with BoltzTraP2's limit on the Fermi function's argument (fd._FD_XMAX) set to 60. For the second set, our script finds the mean squared velocity at each energy in bins of 0.005 meV, on up to eight randomly shifted k-meshes.", "BoltzTraP2 interpolated the bands from 621 k-points that symmetry leaves distinct, and misses further points near the edges by about 1 meV. The crystal's lattice planes lie up to 9.3 Å apart, so each k-point near a band edge was put on a line of 12 across the zone, at right angles to those planes. As a check, the sums were repeated with lines of half as many, and with a Fourier series that is smoother from one line to the next, each time with other random shifts. That changes the given tables of Seebeck coefficients and conductivities by 3% or less, with a coefficient's size taken as at least 86 μV/K and at most 500.", "The highest power factor is sought among the dopings of 10¹⁷ to 10²¹ per cm³ that give the coefficient the carriers' own sign, and leave the Fermi level within 0.5 eV of the gap. At 900 K it is still rising at one of those limits. At 300 K its coefficient is under 100 μV/K in size, so the carriers' own conduction of heat would leave a poor thermoelectric.", "The remaining notes are on the crystal's structure and ground state.", "The crystal lies 76 meV per atom above another structure of this formula, one from the Materials Project in space group Pnma, whose strongest bonds, judged by their lengths, form chains."]}, "run_times": {"this_property": ["r²SCAN single point, 2 runs (5 atoms): 4 s (100 k-points) and 7 s (432 k-points) on 4 vCPUs (AMD EPYC).", "r²SCAN single point with band energies, 2 runs (5 atoms, 242 k-points): 9 s (bands at 104 k-points) and 9 s (bands at 7 k-points) on 4 vCPUs (AMD EPYC).", "r²SCAN+SOC single point with band energies, 3 runs (5 atoms, 200 k-points): from 3 s (bands at 59 k-points) to 14 s (bands at 139 k-points) on 16 vCPUs, summing to 26 s.", "r²SCAN+SOC single point with band energies, 2 runs (5 atoms, 200 k-points, bands at 206 k-points): 66 to 90 s each on 4 vCPUs (Intel Xeon).", "BoltzTraP2, band interpolation and Boltzmann transport, 3 runs (5 atoms, 4 bands): from 8 s to 14 s (both of those: 621 irreducible k-points) on 4 vCPUs (AMD EPYC), summing to 32 s.", "BoltzTraP2, band interpolation and search for valleys (5 atoms, 4 bands, 215 irreducible k-points): 3 s on 4 vCPUs (AMD EPYC).", "Together these used 22 vCPU-minutes."]}}